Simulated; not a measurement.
{"formula": "C12H8CaN2O6", "space_group": "P2_1/c", "property": "electric field gradients and quadrupole couplings", "method": {"name": "r²SCAN+rVV10", "program": "dft", "known_error": "In our tests on 74 crystals, 83 quadrupole couplings of various elements lay typically 10% from the measured ones, and within 25% four times in five, though small ones can be far off."}, "notes": ["The gradients are for atoms at rest. Vzz is the tensor's principal value of largest size. A coupling is the size of eQVzz/h, for the isotope's tabulated quadrupole moment Q (Stone, IAEA, INDC(NDS)-0833, 2021). A site's number counts its element's sites in the structure's order.", "Our tests had no ²H, and no ¹⁴N in a molecule. Where water or a CH₃, NH₃ or NH₄ group turns, a measured coupling is an average, and can be far smaller.", "The remaining notes are on the crystal's structure and ground state.", "The gap in r²SCAN+rVV10 is typically 20 to 30% too narrow, by our tests."], "caution": "Some of these results are doubtful; see the notes after them.", "values": {"sites": {"Ca": {"Vzz_1e21_V_per_m2": -1.31, "asymmetry": 0.93, "isotope": "43Ca", "quadrupole_coupling_size_MHz": 1.29, "highest_NQR_line_MHz": 0.251}, "C1": {"Vzz_1e21_V_per_m2": 3.6, "asymmetry": 0.17}, "C2": {"Vzz_1e21_V_per_m2": 3.36, "asymmetry": 0.19}, "C3": {"Vzz_1e21_V_per_m2": 2.82, "asymmetry": 0.2}, "C4": {"Vzz_1e21_V_per_m2": -2.8, "asymmetry": 0.07}, "C5": {"Vzz_1e21_V_per_m2": 3.5, "asymmetry": 0.24}, "C6": {"Vzz_1e21_V_per_m2": -2.9, "asymmetry": 0.07}, "O1": {"Vzz_1e21_V_per_m2": -13.4, "asymmetry": 0.49, "isotope": "17O", "quadrupole_coupling_size_MHz": 8.3, "highest_NQR_line_MHz": 2.39}, "O2": {"Vzz_1e21_V_per_m2": -13.2, "asymmetry": 0.54, "isotope": "17O", "quadrupole_coupling_size_MHz": 8.2, "highest_NQR_line_MHz": 2.34}, "O3": {"Vzz_1e21_V_per_m2": 25.8, "asymmetry": 0.42, "isotope": "17O", "quadrupole_coupling_size_MHz": 15.9, "highest_NQR_line_MHz": 4.63}, "N": {"Vzz_1e21_V_per_m2": 3.98, "asymmetry": 0.03, "Vzz_axis": "towards a neighbouring O", "isotope": "14N", "quadrupole_coupling_size_MHz": 1.97, "highest_NQR_line_MHz": 1.49}, "H1": {"Vzz_1e21_V_per_m2": 2.74, "asymmetry": 0.04, "isotope": "2H", "quadrupole_coupling_size_MHz": 0.189, "highest_NQR_line_MHz": 0.144}, "H2": {"Vzz_1e21_V_per_m2": 2.85, "asymmetry": 0.1, "isotope": "2H", "quadrupole_coupling_size_MHz": 0.197, "highest_NQR_line_MHz": 0.153}, "H3": {"Vzz_1e21_V_per_m2": 2.96, "asymmetry": 0.09, "isotope": "2H", "quadrupole_coupling_size_MHz": 0.204, "highest_NQR_line_MHz": 0.158}, "H4": {"Vzz_1e21_V_per_m2": 2.75, "asymmetry": 0.06, "isotope": "2H", "quadrupole_coupling_size_MHz": 0.19, "highest_NQR_line_MHz": 0.145}}}, "structure": {"cell": {"a": 6.859, "b": 10.884, "c": 7.878, "beta": 106.37}, "sites": [["Ca", "2a", 0, 0, 0], ["C", "4e", 0.0829, 0.2341, 0.3022], ["C", "4e", 0.2271, 0.0524, 0.4931], ["C", "4e", 0.2455, 0.1747, 0.4484], ["C", "4e", 0.3635, 0.0018, 0.6386], ["C", "4e", 0.4134, 0.2403, 0.5479], ["C", "4e", 0.4463, 0.6845, 0.8135], ["O", "4e", 0.0239, 0.6651, 0.3159], ["O", "4e", 0.0611, 0.1515, 0.8113], ["O", "4e", 0.3467, 0.5176, 0.6301], ["N", "4e", 0.475, 0.5676, 0.766], ["H", "4e", 0.1048, -0.0046, 0.4154], ["H", "4e", 0.3065, 0.7258, 0.7358], ["H", "4e", 0.3534, 0.59, 0.1865], ["H", "4e", 0.4356, 0.1642, 0.0196]], "relaxed_in": "r²SCAN+rVV10", "starting_structure": "a measured one from the Crystallography Open Database"}, "ground_state": {"method": "r²SCAN+rVV10", "program": "dft", "energy_above_hull_meV_per_atom": 327, "magnetic_order": "none"}, "notes_on_the_results": {"notes": ["Among the atoms of N, Vzz lies along 2 different directions.", "By Löwdin's projections, N's p orbital along the axis of Vzz holds 1.03 electrons, and the two across it 1.26 each on average. These counts move charge from anions to cations, so they compare only between sites with like neighbours, and to about 0.03 electron. In our tests such counts followed large changes of a gradient, but not always those of about 10%.", "Where the asymmetry is near 1, Vzz's sign and axis say little."]}, "run_times": {"this_property": ["r²SCAN+rVV10 single point with electric field gradients (58 atoms, 90 k-points): 22 s on 16 vCPUs (AMD EPYC).", "r²SCAN+rVV10 single point (58 atoms, 90 k-points): 34 s on 16 vCPUs (AMD EPYC).", "Together these used 15 vCPU-minutes."]}}